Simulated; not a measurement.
{"molecule": "Co(CO)", "what": "How carbonylcobalt ionises, takes up an electron and breaks into ions, in the gas", "formula": "CCoO", "ligands": {"CO": "carbonyl"}, "about": "Each species is calculated as one molecule in vacuum, in its lowest form found. Molecules are chosen to fill series, and some have never been made.", "series": ["The ions of M(CO), in the gas", "The ions of CoL (L neutral), in the gas", "The ions of Co(CO)ₙ, in the gas", "Ions by the loss of CO from M(CO), in the gas", "Ions by the loss of L from CoL (L neutral), in the gas", "Ions by the loss of CO from Co(CO)ₙ, in the gas"], "method": {"program": "PySCF 2.15.1, with density fitting. Our own code converges most of its orbitals, by direct minimisation, moves the atoms, and does some of its sums in a faster order.", "structures": "Relaxed in ωB97X-D3(BJ) and def2-TZVP (def2-SVP on C and H past 12 atoms), with core potentials beyond Kr, and with diffuse s and p functions for an anion. Differences of its forces gave the harmonic vibrations. Hirshfeld's charges and spins rest on spherical, spin-restricted Hartree–Fock atoms in their ground configurations, with fractional fillings.", "search": "A neutral's shapes, conformers and spins were searched with the learned potential OrbMol-v2, and then with DFT. Each ion was relaxed in its likely spins, first in def2-SVP, from the neutral's structure, from forms that the potential proposed and, with up to 8 atoms, from stretched and bent ones. It's the lowest form that any start reached, even if its bonds changed. Other isomers weren't searched for, and may lie lower.", "energies": "Differences of single points on those structures, with all electrons and scalar relativity (X2C), in x2c-TZVPPall with diffuse s, p and d functions (on H, x2c-TZVPall with a diffuse s). Each electronic state is the lowest found in ωB97X-D3(BJ), and the other methods start from it. Open shells are unrestricted, and so is a singlet where that was found to lower it. The main method is ωB97M-V, whose VV10 term is added after convergence, and B2GP-PLYP is a double hybrid. Each species has the spin that is lowest in ωB97M-V, unless all three other functionals put another lower. PBE0, and r²SCAN more so, tend to spread a hole or an extra electron too widely, which makes such ions too stable. An anion counts only if it holds its electron, in ωB97M-V and at its own structure, since the energy of one that doesn't depends on the basis.", "CCSD(T)": "On BHandHLYP's determinant of the same state, in x2c-QZVPPall with diffuse s to f functions (on H, x2c-TZVPPall with diffuse s and p). The empty orbitals are cut to the natural ones with fillings over about 10⁻⁴, and MP2 adds the rest. The valence is correlated, with the outer core of groups 1 to 12 and the filled d shell of groups 13 and 14. It isn't extrapolated to a complete basis.", "shared_terms": "Every method's value includes the same spin–orbit shift, from two-component X2C with Boettger's screening, in a split-valence basis, with 30% exact and 70% non-collinear Slater exchange, whose spin part is scaled where a transition metal's spin would otherwise change. In tests that scaling itself lowered a state by up to 0.14 eV (2% of an ionisation energy), and which states had it isn't recorded. The shift can also miss much of a degenerate level's lowering, which matters most in small radicals of heavy metals. Adiabatic values and thresholds are for 0 K, with the same unscaled zero-point energies. Vertical ones have none. An affinity is positive where the anion lies below the neutral.", "neutrals_whose_search_was_refined_in_PBE0-D3(BJ)_in_dft": ["CO"]}, "checks_against_measurements": ["On 24 measured vertical ionisation energies of transition metals' compounds (d⁰ and d¹⁰ halides and oxides, metallocenes and two carbonyls), ωB97M-V is off by a mean of 0.22 eV (2.3%), which passes the limit of 5% that was set beforehand, as do its trends. Its mean signed error is -0.7%, and its largest is 0.64 eV. Its differences between related molecules are 32% off, and 27 of the 30 that are clearly not zero have the right sign. The other methods' mean errors are PBE0-D3(BJ) 3.5% on 24, r²SCAN-D4 4.2% on 24, B2GP-PLYP-D3(BJ) 4.2% on 24, CCSD(T) 1.6% on 16.", "On 23 measured adiabatic ionisation energies of transition metals' compounds (small oxides, carbonyls, Cp compounds and three monofluorides), ωB97M-V is off by a mean of 0.22 eV (2.9%), which passes the limit of 5% that was set beforehand, as do its trends. Its mean signed error is -1.8%, and its largest is 0.68 eV. Its differences between related molecules are 16% off, and 37 of the 38 that are clearly not zero have the right sign. The other methods' mean errors are PBE0-D3(BJ) 2.4% on 23, r²SCAN-D4 2.7% on 23, B2GP-PLYP-D3(BJ) 7.1% on 23, CCSD(T) 1.7% on 14.", "On 36 measured adiabatic electron affinities of transition metals' compounds (mostly oxides and carbonyls, with only two halides), ωB97M-V is off by a mean of 0.20 eV (9.8%), which passes the limit of 12% that was set beforehand, as do its trends. It had no case like this one, so this counts as unchecked.", "On 14 measured vertical detachment energies (two thirds of them of metal halides' closed-shell anions), ωB97M-V is off by a mean of 0.13 eV (2.7%), but that is too few to judge. It gave no value for 1 more. Its mean signed error is -2.0%, and its largest is 0.22 eV. Its differences between related molecules are 17% off, and 5 of the 5 that are clearly not zero have the right sign. The other methods' mean errors are PBE0-D3(BJ) 11.1% on 14, r²SCAN-D4 15.0% on 14, B2GP-PLYP-D3(BJ) 5.4% on 14, CCSD(T) 1.2% on 14.", "On 16 measured thresholds of dissociative ionisation (of halomethanes, three hydrides and three carbonyls), ωB97M-V is off by a mean of 0.25 eV (2.1%), which passes the limit of 3% that was set beforehand, as do its trends. It had no case like this one, so this counts as unchecked.", "Vertical affinities and the other thresholds have no check of their own."], "check_of_the_search": "120 of these molecules, of up to 25 atoms, were drawn at random and calculated again from other starts, with twice the search. Of 63 main-group ones, 59 kept their ionisation energies and adiabatic affinity within 0.05 eV (about 0.5% of an ionisation energy), and in 1 a value changed by over 0.2 eV or only one search found the ion. Of 57 with a transition metal, 54 kept their ionisation energies and adiabatic affinity within 0.05 eV (about 0.5% of an ionisation energy), and in none a value changed by over 0.2 eV or only one search found the ion.", "check_in_a_second_code": "Psi4 1.11 repeated ωB97M-V's single points for 56 small molecules drawn at random, from its own first guess and with no search for the electronic state. Of 99 adiabatic ionisation energies and affinities, 88 agree within 0.02 eV (about 0.2% of an ionisation energy, or 1% of an affinity), and 9 differ by over 0.1 eV. In 8 of those Psi4's total energies are the higher, as they would be if it stopped in a higher state. The median difference is 0.3 meV. ", "doubts": ["Some of these results are doubtful; see the notes after them."], "ionisation": {"vertical_ionisation_energy": {"eV": {"ωB97M-V": 6.92, "PBE0-D3(BJ)": 6.99, "r²SCAN-D4": 7.31, "B2GP-PLYP-D3(BJ)": 6.84, "CCSD(T)": 7.1}, "agreement": "They agree on its sign, and span 0.47 eV (7% of ωB97M-V's).", "of_which_eV": {"spin–orbit": 0.0}}, "adiabatic_ionisation_energy": {"eV": {"ωB97M-V": 6.61, "PBE0-D3(BJ)": 6.79, "r²SCAN-D4": 7.28, "B2GP-PLYP-D3(BJ)": 6.65, "CCSD(T)": 6.94}, "agreement": "They agree on its sign, and span 0.67 eV (10% of ωB97M-V's).", "of_which_eV": {"zero-point": 0.0, "spin–orbit": 0.0}}, "the_ion's_relaxation_from_the_neutral's_structure_in_ωB97M-V_eV": -0.31, "the_orbital_that_is_emptied_in_ωB97M-V": {"percent_on": {"Co 4s": 55, "Co 3d": 44}, "rms_radius_Å": 1.5, "without_that_electron_it_is_a": "triplet"}}, "attachment": {"vertical_electron_affinity": {"eV": {"ωB97M-V": 0.57, "PBE0-D3(BJ)": 0.76, "r²SCAN-D4": 0.94, "B2GP-PLYP-D3(BJ)": 0.76, "CCSD(T)": 0.91}, "agreement": "They agree on its sign, and span 0.37 eV (65% of ωB97M-V's).", "of_which_eV": {"spin–orbit": 0.0}}, "adiabatic_electron_affinity": {"eV": {"ωB97M-V": 0.61, "PBE0-D3(BJ)": 0.81, "r²SCAN-D4": 1.0, "B2GP-PLYP-D3(BJ)": 0.81, "CCSD(T)": 0.96}, "agreement": "They agree on its sign, and span 0.39 eV (64% of ωB97M-V's).", "of_which_eV": {"zero-point": 0.02, "spin–orbit": 0.0}}, "anion's_vertical_detachment_energy": {"eV": {"ωB97M-V": 0.64, "PBE0-D3(BJ)": 0.83, "r²SCAN-D4": 1.0, "B2GP-PLYP-D3(BJ)": 0.81, "CCSD(T)": 0.97}, "agreement": "They agree on its sign, and span 0.36 eV (56% of ωB97M-V's).", "of_which_eV": {"spin–orbit": 0.0}}, "the_ion's_relaxation_from_the_neutral's_structure_in_ωB97M-V_eV": -0.02, "the_extra_electron's_orbital_in_the_relaxed_anion_in_ωB97M-V": {"percent_on": {"Co 4s": 54, "C 2s": 10, "Co 3d": 6, "beyond the free atoms' filled and partly filled shells": 31}, "rms_radius_Å": 2.2, "without_that_electron_it_is_a": "doublet"}}, "breaking": {"a_threshold_is": "The least energy that an electron has to bring, for two parts at rest in their lowest forms. An ion can appear later than that, since no barrier or rate of breaking is calculated, and attachment happens only at the molecule's resonances, which aren't calculated either. A negative threshold means that the step gives out energy. To break a bond into neutrals or an ion pair, an electron usually has to excite the molecule first, which can take several eV more than the energy given. Only the breaks that are listed were calculated, and another, such as one within a ligand or the loss of H2 or HX, may need less.", "breaks": [{"parts": [{"species": "Co", "name": "cobalt atom", "spins": {"Co": "quartet", "Co⁺": "triplet", "Co⁻": "triplet"}, "in_ωB97M-V_eV": {"adiabatic ionisation energy": 7.25, "adiabatic electron affinity": 1.0}}, {"species": "CO", "name": "carbon monoxide", "spins": {"CO": "singlet", "CO⁺": "doublet"}, "in_ωB97M-V_eV": {"adiabatic ionisation energy": 14.21}, "notes": ["No form of CO⁻ was found that holds its electron and lies less than 1 eV above CO, in ωB97X-D3(BJ) and without zero-point energy."]}], "thresholds": [{"bond dissociation energy at 0 K": "Co(CO) → Co + CO", "eV": {"ωB97M-V": 1.0, "PBE0-D3(BJ)": 1.08, "r²SCAN-D4": 1.6, "B2GP-PLYP-D3(BJ)": 1.0, "CCSD(T)": 1.33}, "agreement": "They agree on its sign, and span 0.60 eV (60% of ωB97M-V's).", "of_which_eV": {"zero-point": -0.07, "spin–orbit": 0.0}}, {"dissociative ionisation": "e⁻ + Co(CO) → Co⁺ + CO + 2 e⁻", "eV": {"ωB97M-V": 8.25, "PBE0-D3(BJ)": 8.7, "r²SCAN-D4": 9.58, "B2GP-PLYP-D3(BJ)": 8.42, "CCSD(T)": 8.72}, "agreement": "They agree on its sign, and span 1.33 eV (16% of ωB97M-V's).", "of_which_eV": {"zero-point": -0.07, "spin–orbit": -0.05}, "dissociation_energy_of_Co(CO)⁺_into_these_in_ωB97M-V_eV": 1.64}, {"dissociative ionisation": "e⁻ + Co(CO) → Co + CO⁺ + 2 e⁻", "eV": {"ωB97M-V": 15.21, "PBE0-D3(BJ)": 15.06, "r²SCAN-D4": 15.43, "B2GP-PLYP-D3(BJ)": 15.03, "CCSD(T)": 15.32}, "agreement": "They agree on its sign, and span 0.40 eV (3% of ωB97M-V's).", "of_which_eV": {"zero-point": -0.06, "spin–orbit": 0.0}, "dissociation_energy_of_Co(CO)⁺_into_these_in_ωB97M-V_eV": 8.6}, {"dissociative attachment": "e⁻ + Co(CO) → Co⁻ + CO", "eV": {"ωB97M-V": 0.0, "PBE0-D3(BJ)": 0.21, "r²SCAN-D4": 0.69, "B2GP-PLYP-D3(BJ)": 0.13, "CCSD(T)": 0.26}, "agreement": "They leave its sign open, as one is within 0.05 eV of zero, and span 0.69 eV.", "of_which_eV": {"zero-point": -0.07, "spin–orbit": 0.0}, "dissociation_energy_of_Co(CO)⁻_into_these_in_ωB97M-V_eV": 0.61}, {"ion pair": "e⁻ + Co(CO) → Co⁻ + CO⁺ + e⁻", "eV": {"ωB97M-V": 14.21, "PBE0-D3(BJ)": 14.19, "r²SCAN-D4": 14.52, "B2GP-PLYP-D3(BJ)": 14.16, "CCSD(T)": 14.26}, "agreement": "They agree on its sign, and span 0.36 eV (3% of ωB97M-V's).", "of_which_eV": {"zero-point": -0.06, "spin–orbit": 0.0}}]}], "notes": ["In ωB97M-V the lowest dissociative ionisation here is e⁻ + Co(CO) → Co⁺ + CO + 2 e⁻, at 8.25 eV. It's the lowest in the other methods too."]}, "structures": [{"species": "Co(CO)", "spin": "doublet", "⟨S²⟩_in_ωB97M-V": 0.99, "spins_relaxed": ["doublet", "quartet"], "electronic_energies_of_other_low_spins_over_this_one_eV": {"quartet": {"ωB97M-V": 0.33, "PBE0-D3(BJ)": 0.18, "r²SCAN-D4": 0.32, "B2GP-PLYP-D3(BJ)": 0.11}}, "starts_relaxed": {"by the learned potential": 18, "by DFT": 10}, "in_ωB97X-D3(BJ)": {"parts": [{"part": "Co", "count": 1, "Hirshfeld_charge_e": 0.1, "Hirshfeld_spin": 1.14}, {"part": "CO", "count": 1, "distances_Å": {"Co–C": 1.704}, "Hirshfeld_charge_e": -0.1, "Hirshfeld_spin": -0.14}], "zero_point_energy_eV": 0.205, "harmonic_wavenumbers_cm⁻¹": "359 360 519 2064", "atoms_Å": "Co 0.000 0.000 0.000; C -0.950 -1.378 -0.319; O -1.589 -2.305 -0.535"}}, {"species": "Co(CO)⁺", "spin": "triplet", "⟨S²⟩_in_ωB97M-V": 2.01, "spins_relaxed": ["singlet", "triplet", "quintet"], "starts_relaxed": {"by the learned potential": 22, "by DFT": 10}, "in_ωB97X-D3(BJ)": {"parts": [{"part": "Co", "count": 1, "Hirshfeld_charge_e": 0.76, "Hirshfeld_spin": 2.01}, {"part": "CO", "count": 1, "distances_Å": {"Co–C": 1.911}, "Hirshfeld_charge_e": 0.24, "Hirshfeld_spin": -0.01}], "zero_point_energy_eV": 0.204, "harmonic_wavenumbers_cm⁻¹": "305 307 367 2313", "atoms_Å": "Co 0.000 0.000 0.000; C -1.064 -1.545 -0.366; O -1.687 -2.448 -0.579"}}, {"species": "Co(CO)⁻", "spin": "triplet", "⟨S²⟩_in_ωB97M-V": 2.25, "spins_relaxed": ["singlet", "triplet"], "electronic_energies_of_other_low_spins_over_this_one_eV": {"singlet": {"ωB97M-V": 0.29, "PBE0-D3(BJ)": 0.26, "r²SCAN-D4": 0.29, "B2GP-PLYP-D3(BJ)": 0.96, "note": "This is a mixture of spins (⟨S²⟩ is 1.17 in ωB97M-V), so the pure singlet's gap may differ much. It's probably about twice as large."}}, "starts_relaxed": {"by the learned potential": 28, "by DFT": 11}, "in_ωB97X-D3(BJ)": {"parts": [{"part": "Co", "count": 1, "Hirshfeld_charge_e": -0.62, "Hirshfeld_spin": 2.33}, {"part": "CO", "count": 1, "distances_Å": {"Co–C": 1.71}, "Hirshfeld_charge_e": -0.38, "Hirshfeld_spin": -0.33}], "zero_point_energy_eV": 0.189, "harmonic_wavenumbers_cm⁻¹": "303 306 541 1895", "atoms_Å": "Co 0.000 0.000 0.000; C -0.956 -1.385 -0.301; O -1.611 -2.334 -0.508"}}], "notes_on_the_results": {"doubts": ["ωB97M-V is 0.47 eV from CCSD(T) for e⁻ + Co(CO) → Co⁺ + CO + 2 e⁻ (and over 0.35 eV for the adiabatic electron affinity), so the main value is unsure.", "CCSD(T) is unsure, since its triples move it by 0.80 eV for e⁻ + Co(CO) → Co⁺ + CO + 2 e⁻.", "In ωB97M-V, Co(CO) is a mixture of spins (⟨S²⟩ is 0.99, against 0.75 for a pure doublet), and no energy is corrected for that.", "In ωB97M-V, Co(CO)⁻ is a mixture of spins (⟨S²⟩ is 2.25, against 2.00 for a pure triplet), and no energy is corrected for that.", "In ωB97M-V, Co(CO)⁻ at the neutral's structure is a mixture of spins (⟨S²⟩ is 2.22, against 2.00 for a pure triplet), and no energy is corrected for that.", "In ωB97M-V, Co(CO) at the anion's structure is a mixture of spins (⟨S²⟩ is 0.99, against 0.75 for a pure doublet), and no energy is corrected for that."]}, "run_times": ["search over shapes, conformers and spins, with the learned potential OrbMol-v2 (3 atoms): 10 s on 4 vCPUs (AMD EPYC).", "ωB97X-D3(BJ) relaxations of a neutral species, with its vibrations, and its single points in four functionals and with spin–orbit coupling, and its ions at that structure, its Hartree–Fock orbitals and its dipole in small fields, in PySCF, 3 runs (1 to 3 atoms): 21 to 348 s each on 4 vCPUs (AMD EPYC).", "CCSD(T) in a quadruple-zeta basis, in PySCF, 6 runs (3 atoms): 70 to 193 s each on 8 vCPUs (AMD EPYC).", "search over the ions' shapes, conformers and spins, with the learned potential OrbMol-v2 (3 atoms): 14 s on 4 vCPUs (AMD EPYC).", "ωB97X-D3(BJ) relaxations of a cation, with its vibrations, and its single points in four functionals and with spin–orbit coupling, in PySCF, 3 runs (1 to 3 atoms): 26 to 170 s each on 4 vCPUs (AMD EPYC).", "ωB97X-D3(BJ) relaxations of an anion, with its vibrations, and its single points in four functionals and with spin–orbit coupling, in PySCF, 2 runs (1 to 3 atoms): 38 to 379 s each on 4 vCPUs (AMD EPYC).", "CCSD(T) in a quadruple-zeta basis, in PySCF, 5 runs (1 to 2 atoms): 7 to 25 s each on 4 vCPUs (AMD EPYC).", "ωB97X-D3(BJ) relaxations of an anion, in PySCF (2 atoms): 14 s on 4 vCPUs (AMD EPYC)."]}